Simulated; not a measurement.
{"formula": "MgRhIrGe", "space_group": "F-43m", "property": "band gap", "method": {"name": "HSE06, without phonons or spin–orbit coupling", "program": "dft", "known_error": "In our tests HSE06 closed several narrow gaps, of up to 0.3 eV, and an optical one of 0.75 eV. A zero can also be false where the real crystal has a lower symmetry."}, "values": {"band_gap_eV": 0.0, "band_gap_with_spin_orbit_eV": null}, "structure": {"cell": {"a": 6.069}, "sites": [["Mg", "4a", 0, 0, 0], ["Rh", "4c", 0.25, 0.25, 0.25], ["Ir", "4d", 0.75, 0.75, 0.75], ["Ge", "4b", 0.5, 0.5, 0.5]], "relaxed_in": "r²SCAN", "starting_structure": "a calculated one from the Alexandria database"}, "ground_state": {"method": "r²SCAN", "program": "dft", "energy_above_hull_meV_per_atom": 37, "band_gap_eV": 0.0, "band_gap_with_spin_orbit_eV": 0.0, "magnetic_order": "none"}, "notes_on_the_results": {"notes": ["HSE06 with spin–orbit coupling wasn't run, since so plain a metal would have no gap with it either."]}, "run_times": {"this_property": ["HSE06 single point with band energies (4 atoms, 7×7×7 k-mesh, bands at 4 k-points): 12 s on 16 vCPUs (AMD EPYC)."]}}